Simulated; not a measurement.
{"formula": "Si", "space_group": "P2_1/m", "property": "refractive index and optical absorption", "method": {"name": "r²SCAN by independent particles, moved to HSE06's gap, without excitons, local fields, phonons or spin–orbit coupling", "program": "dft", "known_error": "In our tests on 54 crystals with direct gaps over 1.2 eV, it missed the refractive index measured below the gap by 3% on average, while Abbe numbers were about a quarter too high, and absorption near the edge was often only half the measured."}, "caution": "Some of these results are doubtful; see the notes after them.", "structure": {"cell": {"a": 6.138, "b": 3.848, "c": 9.097, "beta": 105.01}, "sites": [["Si", "2e", 0.0427, 0.25, 0.309], ["Si", "2e", 0.0881, 0.25, 0.0604], ["Si", "2e", 0.1937, 0.25, 0.7027], ["Si", "2e", 0.3864, 0.25, 0.5052], ["Si", "2e", 0.3966, 0.25, 0.9642]], "relaxed_in": "r²SCAN", "starting_structure": "a calculated one from the Open Quantum Materials Database"}, "values": {"refractive_index_at_long_wavelengths": 3.44, "electronic_permittivity": 11.8, "refractive_index_at_589_nm": 3.98, "refractive_index_at_589_nm_by_polarisation": {"along b": 3.85, "at 34° from a": 3.88, "at 19° from c": 4.2}, "birefringence_at_long_wavelengths": 0.181, "birefringence_at_589_nm": 0.354, "abbe_number": null, "onset_of_direct_absorption_at_1_per_μm_eV": 2.03, "onset_above_band_gap_eV": 1.23, "onset_of_direct_absorption_at_10_per_μm_eV": 2.77, "direct_absorption_at_589_nm_per_μm": 1.3, "efficiency_of_an_ideal_solar_cell_0.5_μm_thick_by_direct_absorption_percent": 10.0}, "measured": ["Measured on Si (Fd-3m): electronic permittivity 12.", "Measured on Si (Fd-3m): electronic permittivity 11.8 (square of refractive index, optical refractive index).", "Measured on Si (Fd-3m): electronic permittivity 11.7 (from n squared).", "Measured on Si (Fd-3m): refractive index 3.42 (at 4000 nm).", "Measured on Si (Fd-3m): refractive index 3.5 (at 1300 nm).", "Measured on Si (Fd-3m): refractive index 3.5 (mid-infrared).", "Measured on Si (Fd-3m): refractive index 3.5 (typical value).", "Measured on Si (Fd-3m): refractive index 3.42 (infrared).", "Measured on Si (Fd-3m): refractive index 3.42 (mid-infrared)."], "ground_state": {"method": "r²SCAN", "program": "dft", "energy_above_hull_meV_per_atom": 94, "magnetic_order": "none"}, "notes_on_the_results": {"notes": ["Every transition is moved up by 0.35 eV, which makes the least direct gap 0.80 eV, as in HSE06. That is also its band gap.", "The transition across r²SCAN's least direct gap, at Γ, is weak: its Kane energy 2|p|²/m is 0.09 eV, as a mean over polarisations. The first transition at that point whose mean Kane energy is 1 eV or more lies 2.28 eV higher.", "Direct absorption that is under 1 per μm, but can still matter in a thick piece, begins at the least direct gap of 0.80 eV.", "Some polarisation reaches 1 per μm at 1.90 eV, and at 2.24 eV all of them do, a spread of 0.34 eV. The first polarisation lies along b and the last perpendicular to the bc plane, 90° apart. In between, the strongest absorption falls back to 1.2 per μm, at 2.04 eV.", "Up to 8 eV, the mean ε₂, smoothed by 0.1 eV, has a peak of 32 at 4.2 eV.", "Light of 589 nm lies above the direct gap, so the index there is the real part of a complex one, which we haven't tested and which can change fast with the wavelength. The mean index rises by 0.5565 from 656 to 486 nm, for an Abbe number of 5.4, which doesn't count, since the crystal absorbs at or near those wavelengths.", "Sunlight (AM1.5G) offers 54.4 mA/cm² above the band gap of 0.80 eV, of which a film 500 nm thick on a mirror, with no reflection at its front, absorbs 21.9. With only the radiative loss of a perfect absorber with that gap, a film's efficiency would be 10.0%.", "The onsets share the error of HSE06's gap. In our tests on 27 semiconductors to which it gave under 1 eV, HSE06 missed the measured gap by 0.2 eV on average.", "The remaining notes are on the crystal's structure and ground state.", "The crystal lies 94 meV per atom above another structure of this formula, a measured one (COD 4104917) in space group Fd-3m.", "In r²SCAN, a gap as narrow as this crystal's is often half the real one, or less."]}, "run_times": {"this_property": ["HSE06 single point with band energies (10 atoms, 72 k-points, bands at 5 k-points): 10 s on 16 vCPUs (Intel Xeon).", "r²SCAN single point with independent-particle optics (10 atoms, 150 k-points, 75-point k-mesh for the optics, 60 bands, k·p interpolation between the k-points): 28 s on 4 vCPUs (AMD EPYC).", "r²SCAN single point with independent-particle optics (10 atoms, 150 k-points, 1 k-point for the optics, 13 empty bands): 10 s on 4 vCPUs (AMD EPYC).", "Together these used 5.2 vCPU-minutes."]}}